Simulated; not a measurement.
{"formula": "ZnGeN2", "space_group": "Pna2_1", "property": "core-level binding energy in X-ray photoemission", "of": {"line": "Ge 3d5/2"}, "method": {"name": "HSE06 without the valence electrons' spin–orbit coupling, with a core electron taken out of one atom in a supercell of 64 atoms, and the valence electrons relaxed (ΔSCF)", "program": "dft", "known_error": "In our tests without moments, this calculation in HSE06 put 15 measured lines of elements past Ti too low by 0.4 to 2.8 eV, so only differences between one element's crystals should be set against measurements."}, "notes": ["The hole leaves the supercell charged. The DFT code adds 0.42 eV for its periodic images, with the electrons' permittivity of 5.5 to 5.6 that it gives in r²SCAN.", "Counted from the valence band's top, an energy tells as much of that top as of the atom's charge, and a spectrum that is counted from the Fermi level would lie higher.", "The energies are the calculation's own, with no measured line to set their scale. In the supercell, the DFT code's search for a lower state of the electrons was off. Satellites, vibrations and surfaces are left out.", "The remaining notes are on the crystal's structure and ground state.", "The gap in r²SCAN is typically 20 to 30% too narrow, by our tests."], "structure": {"cell": {"a": 5.447, "b": 6.425, "c": 5.187}, "sites": [["Zn", "4a", 0.0837, 0.1245, 0], ["Ge", "4a", 0.0766, 0.6254, 0.0009], ["N", "4a", 0.0661, 0.61, 0.3596], ["N", "4a", 0.0979, 0.1403, 0.393]], "relaxed_in": "r²SCAN", "starting_structure": "a measured one from the Crystallography Open Database"}, "values": {"binding_energy_from_the_valence_band_top_eV": 28.65, "counted_from": "the valence band's top"}, "ground_state": {"method": "r²SCAN", "program": "dft", "energy_above_hull_meV_per_atom": 0, "magnetic_order": "none"}, "notes_on_the_results": {"notes": ["The same calculation in plain r²SCAN gives 30.08 eV. Part of that difference is the core's own, and alike in all of the element's crystals."]}, "run_times": {"this_property": ["HSE06 single point (16 atoms, 32 k-points): 35 s on 16 vCPUs (AMD EPYC).", "r²SCAN DFPT permittivity and Born charges with their ground state (16 atoms, 96 k-points, 800-point k-mesh for the field's response in a reduced basis): 3.5 min on 16 vCPUs (Intel Xeon).", "pydefect, image-charge correction: 1 s on 4 vCPUs (Intel Xeon).", "HSE06 ΔSCF core-level binding energy from a ground state and a spin-polarised core-hole run (64 atoms, 8 k-points): 24 min on 16 vCPUs (AMD EPYC).", "r²SCAN single point (16 atoms, 32 k-points): 4 s on 4 vCPUs (AMD EPYC).", "r²SCAN ΔSCF core-level binding energy from a ground state and a spin-polarised core-hole run (64 atoms, 8 k-points): 45 s on 16 vCPUs (AMD EPYC).", "Together these used 7.6 vCPU-hours."]}}